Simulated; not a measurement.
{"material": "amorphous Bi₅₀Zr₅₀ oxide", "nominal_atomic_percent": {"Bi": 18.18, "O": 63.64, "Zr": 18.18}, "how_its_cells_were_made": "The learned potential PET-MAD-S 1.6 cooled 6 melts of about 99 atoms (starting temperature 4000 to 4400 K) at 87 to 97 K/ps, with its pressure corrected to DFT's, to 45% of their starting temperature, and then to 300 K in a few ps. VASP, in r²SCAN+rVV10 without spin, then relaxed each glass's atoms and volume at 0 K. Springs kept the hot anions from pairing. So fast a quench leaves more disorder than a real glass has, and the composition may really crystallise or unmix.", "cell": "Number 5 of 6. One cell's values scatter about the glass's.", "atoms_in_the_cell": {"Bi": 18, "O": 63, "Zr": 18}, "structure": {"method": "A learned potential's quench, last relaxed in r²SCAN+rVV10 by our DFT code.", "cubic_cell_side_angstrom": 11.373, "positions_angstrom": {"Bi": [[2.76, 9.23, 3.37], [2.99, 3.59, 6.4], [0.21, 4.74, 8.68], [2.98, 6.77, 0.95], [7.16, 10.76, 3.84], [0.87, 5.24, 3.92], [5.78, 4.5, 0.97], [10.92, 7.62, 0.59], [10.12, 2.76, 4.63], [1.57, 0.11, 5.57], [4.17, 9.73, 7.18], [8.46, 5.27, 10.34], [6.3, 1.47, 6.82], [4.4, 6.3, 4.84], [8.48, 7.01, 4.94], [1.08, 7.76, 6.28], [2.7, 3.67, 11.0], [2.55, 1.28, 8.87]], "O": [[9.84, 3.59, 10.14], [3.94, 11.24, 0.45], [0.55, 11.2, 1.48], [9.01, 8.62, 6.24], [10.8, 1.06, 9.14], [11.22, 8.41, 8.21], [3.83, 7.65, 6.71], [10.42, 4.33, 3.17], [6.44, 6.37, 5.57], [7.31, 8.47, 3.71], [1.35, 1.89, 11.35], [11.07, 6.41, 5.37], [4.14, 2.14, 10.11], [5.59, 1.13, 4.13], [0.69, 6.19, 1.72], [8.74, 0.88, 10.67], [2.82, 0.82, 3.02], [10.14, 6.29, 9.32], [4.51, 8.49, 0.45], [1.77, 6.19, 7.77], [3.45, 5.96, 10.39], [7.75, 3.83, 8.45], [1.36, 3.64, 1.98], [0.78, 4.86, 10.75], [4.97, 2.69, 2.06], [6.97, 10.75, 5.98], [5.94, 6.53, 8.84], [4.5, 7.37, 3.0], [8.1, 8.09, 9.88], [2.24, 7.43, 4.37], [5.25, 10.07, 2.69], [4.02, 11.05, 9.21], [1.82, 8.35, 0.25], [1.42, 10.75, 10.13], [8.42, 6.27, 7.18], [9.35, 10.86, 4.47], [4.57, 4.9, 7.34], [10.33, 2.25, 1.15], [0.64, 3.42, 5.33], [9.17, 11.2, 1.5], [9.14, 10.07, 8.45], [3.39, 10.17, 5.13], [6.77, 1.41, 9.01], [4.16, 3.79, 4.64], [8.62, 1.36, 7.07], [6.38, 10.11, 9.96], [2.05, 10.29, 7.44], [9.6, 5.72, 0.76], [7.36, 9.12, 0.77], [11.27, 1.26, 3.64], [10.45, 8.6, 2.39], [3.74, 1.71, 7.0], [6.34, 6.7, 0.56], [7.89, 2.29, 3.19], [10.4, 10.06, 10.65], [6.3, 4.93, 2.93], [4.05, 8.44, 9.27], [11.06, 11.03, 6.7], [2.23, 3.61, 8.92], [7.58, 3.51, 0.44], [6.45, 0.78, 0.85], [6.71, 3.49, 5.88], [0.84, 10.01, 4.23]], "Zr": [[5.51, 0.61, 10.39], [3.76, 6.45, 8.46], [0.02, 10.36, 8.64], [8.36, 10.13, 10.78], [8.81, 2.09, 8.99], [10.96, 0.64, 11.18], [9.03, 10.73, 6.49], [1.26, 1.65, 2.17], [4.68, 0.68, 2.26], [6.71, 5.14, 7.3], [10.58, 10.48, 2.89], [8.24, 1.76, 1.33], [6.03, 8.02, 10.32], [6.1, 8.24, 2.07], [6.0, 3.17, 3.92], [3.13, 9.77, 10.72], [10.96, 4.25, 0.97], [9.27, 7.85, 8.22]]}}, "density": {"method": "The volume that VASP's r²SCAN+rVV10 gave after the learned potential's quench.", "known_error": "It was 4% from the measured density (root mean square) in 45 oxide glasses and dense films.", "g_per_cm3": 7.24}, "thermal_conductivity": {"method": "Calculated by the harmonic theory of Allen and Feldman, in r²SCAN+rVV10 without spin, by our plane-wave PAW DFT code. That relaxed the cell's atoms again at its volume, to 0.003 eV/Å, and found its force constants by perturbation theory, at 500 eV and Γ. They were interpolated to 4×4×4 wavevectors, with the long-ranged forces of the Born charges. A mode's diffusivity sums its couplings to the others by the heat flux, and we gave that sum's delta function a Gaussian's standard deviation of 0.96 meV, which is four spacings of the lower half of the modes. The modes have Bose–Einstein statistics, and the structure is frozen at every temperature. Anharmonicity, the long free paths of sound waves, any electrons' heat and a film's interfaces are left out.", "known_error": "It usually reads low, and it failed its check on films. For about 55 bulk oxide glasses at room temperature, it gave a median 0.8 of the measured value, and 0.65 to 1.1 for eight in ten. About a quarter of those were measured as diffusivities, which we multiplied by our own heat capacities. For 19 oxide and nitride films the median was 0.8 too, but that range was 0.5 to 1.6, and it predicted the changes between one laboratory's films no better than assuming none. In–Zn and In–Ga–Zn oxides read 0.45 to 0.75, and no oxide of Hf or Zr could be checked. Other temperatures are nearly unchecked, and the cold values can be much lower still, as Si₃N₄'s was at 100 K.", "at_300_k_w_per_m_k": 0.693, "along_x_y_and_z_at_300_k_w_per_m_k": [0.656, 0.734, 0.69], "by_temperature_w_per_m_k": {"100 K": 0.346, "150 K": 0.482, "200 K": 0.58, "250 K": 0.647, "300 K": 0.693, "400 K": 0.748, "500 K": 0.778, "600 K": 0.795}}, "dielectric_response": {"method": "Perturbation theory in r²SCAN+rVV10 by our DFT code, on a shifted 2×2×2 mesh, with the ions' part from the harmonic modes at Γ. One soft mode can dominate that part in a cell.", "known_error": "These weren't themselves checked against measurements. In 356 oxide cells both constants were a median 2% above those of a method in VASP, whose static constant erred by about 25% against measured oxides. That one was 1.6 to 1.8 times too high for five of nine films with much La or Zr, and only 0.4 to 0.6 of the four highest measured constants, those of Nb₂O₅, SrTa₂O₆, LaLuO₃ and a bismuth borate.", "electronic_dielectric_constant": 5.14, "static_dielectric_constant": 30.7, "mean_born_charges_e": {"Bi": 4.12, "O": -2.71, "Zr": 5.35}}, "run_times": ["r²SCAN+rVV10 relaxation, perturbation theory with a field and Allen–Feldman sums in our DFT code (99 atoms): 754 s on 16 vCPUs (AMD EPYC)."]}